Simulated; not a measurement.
{"formula": "CuCd(SeO3)2", "space_group": "P2_1/c", "property": "relaxed structure and ground state", "method": {"name": "r²SCAN", "program": "VASP 6.6.1", "in_general": "The crystal is relaxed with density functional theory in VASP, a plane-wave PAW code, using r²SCAN, a meta-GGA functional, with spin. DFT starts from a learned potential's guess (PET-MAD or PET-OMat) where that lies near the starting structure, and from the starting structure too where the guess goes far. A few collinear magnetic orders are tried wherever a moment survives, and the relaxation keeps the starting symmetry unless such an order lowers it. All this is at 0 K, for perfectly ordered crystals, without zero-point energy, spin–orbit coupling, a Hubbard U or long-range dispersion forces. VASP gives the energies, forces and stresses, and our own optimiser moves the atoms and the cell, with the stress corrected for the finite cutoff.", "caveats": ["r²SCAN binds monovalent Cu in oxides too weakly against divalent Cu and the metal, by about 0.1 eV for each Cu atom in our test against measurement. So it makes Cu₂O unstable against CuO and Cu, though the real one is stable."]}, "notes": ["r²SCAN binds monovalent Cu in oxides too weakly against divalent Cu and the metal, by about 0.1 eV for each Cu atom in our test against measurement. So it makes Cu₂O unstable against CuO and Cu, though the real one is stable."], "structure": {"cell": {"a": 7.493, "b": 10.506, "c": 7.286, "beta": 93.81}, "sites": [["Cu", "4e", 0.184, 0.0837, 0.475], ["Cd", "4e", 0.2412, 0.0467, 0.017], ["Se", "4e", 0.0659, 0.7217, 0.7473], ["Se", "4e", 0.4436, 0.6043, 0.1957], ["O", "4e", 0.042, 0.6246, 0.9322], ["O", "4e", 0.0422, 0.6132, 0.5721], ["O", "4e", 0.1413, 0.2065, 0.2725], ["O", "4e", 0.284, 0.0135, 0.7097], ["O", "4e", 0.3677, 0.0118, 0.3313], ["O", "4e", 0.4795, 0.633, 0.4236]], "relaxed_in": "r²SCAN", "starting_structure": "a measured one from the Crystallography Open Database", "before_relaxation": {"space_group": "P2_1/c", "cell": {"a": 7.515, "b": 10.394, "c": 7.257, "beta": 94.4}, "sites": [["Cu", "4e", 0.1835, 0.0819, 0.4769], ["Cd", "4e", 0.2396, 0.0497, 0.0134], ["Se", "4e", 0.0676, 0.7201, 0.7462], ["Se", "4e", 0.4468, 0.6071, 0.1975], ["O", "4e", 0.0433, 0.6198, 0.9278], ["O", "4e", 0.0477, 0.6139, 0.5687], ["O", "4e", 0.139, 0.2109, 0.2787], ["O", "4e", 0.2882, 0.011, 0.7123], ["O", "4e", 0.3685, 0.0144, 0.3305], ["O", "4e", 0.4866, 0.6382, 0.424]]}}, "values": {"volume_Å3_per_atom": 14.31, "density_g_per_cm3": 4.99, "formation_energy_eV_per_atom": -0.965, "cohesive_energy_eV_per_atom": 3.65, "band_gap_eV": 1.74, "least_direct_gap_eV": 1.74, "magnetic_order": "antiferromagnetic", "net_spin_moment_μB_per_formula_unit": 0.0, "largest_atomic_spin_moment_μB": 0.67}, "measured": ["Measured at an unlisted temperature: a = 7.515 Å, b = 10.394 Å, c = 7.257 Å and β = 94.40° (Cao et al., Dalton Transactions, 2015; COD 7035127). The relaxed volume is 1.3% larger. In the measured cell, the relaxed fractional coordinates put every atom within 0.08 Å of its measured place."], "notes_on_the_results": {"notes": ["Relaxed CuCd(SeO₃)₂: space group P2_1/c, 40 atoms in the primitive cell, 14.31 Å³ per atom, 4.99 g/cm³", "Neighbours: Cu has 5 O (4 at 1.91 to 1.97 and 1 at 2.45 Å). Cd has 7 O at 2.29 to 2.72 Å [1 more O at 3.21 Å]. Se1 and Se2 have 3 O at 1.69 to 1.74 Å [SeO₃ trigonal pyramid]. O1 has 1 Se at 1.71 Å and 2 Cu at 1.91 and 2.45 Å. O2 has 1 Se at 1.71 Å and 2 Cd at 2.29 and 2.30 Å. O3 and O5 have 1 Se at 1.72 to 1.74 Å, 1 Cu at 1.94 to 1.97 Å (Se–O–Cu 117°) and 1 Cd at 2.45 to 2.65 Å. O4 has 1 Se at 1.73 Å, 1 Cu at 1.96 Å (Se–O–Cu 116°) and 1 Cd at 2.31 Å. O6 has 1 Se at 1.69 Å and 2 Cd at 2.30 and 2.72 Å. The shortest Cu–Cu distance is 3.31 Å, Cu–Cd 3.41 Å and Cd–Cd 3.74 Å.", "Formation energy: −0.965 eV per atom, from fcc Cu (space group Fm-3m), hcp Cd (space group P6_3/mmc), trigonal Se (space group P3_121) and O₂ molecules.", "Magnetism: undecided, since the lowest states are too close to rank with confidence. One has a net moment of 1.0 μB per formula unit, and the results here are for another, which is antiferromagnetic, with no net moment. Spins are opposed in all of the Cu–Cu pairs at 3.31 Å. The spins form alternating (100) layers, 2.8 to 4.7 Å apart. The moments within atomic spheres, whose radii are about 0.4 of each atom's shortest bond and so grow with it, are Cu ±0.67, O1 ±0.08, O3 ±0.08, O4 ±0.05, O5 ±0.07 μB.", "This is the lowest state found from 15 collinear starts. On the structure relaxed from parallel spins, rougher runs with fewer k-points give the states these energies in meV per Cu, by the share of Cu–Cu pairs that are opposed: this order (all at 3.31 Å and 1/3 at 5.05 Å), −0.4; parallel, 0; all at 3.31 Å and all at 5.05 Å, +1.8; none at 3.31 Å and 1/3 at 5.05 Å, +2.1. With the full k-points, and relaxed only where that promised a gain, this state lies 0.3 meV per Cu below parallel spins. Relaxing this order promised next to no gain, so its structure is the one to which the parallel start relaxed. The gap depends on the order: in r²SCAN and on the same k-points, the other state, with a net moment of 1.0 μB per formula unit, has a gap that is 0.10 eV narrower. The list leaves out further states, from +3.6 up.", "Band gap (r²SCAN): 1.74 eV, direct, at the zone-boundary point k = (0.5, 0.5, 0). Here k is in the reciprocal axes of the conventional cell."]}, "run_times": {"this_calculation": ["The learned potential PET-MAD, first guess at the structure, which DFT may not use (40 atoms): 17 s on 4 vCPUs (AMD EPYC).", "VASP, r²SCAN single point, 5 runs (40 atoms, 8 k-points, light settings): from 10 min to 21 min (spin-polarised) on 4 vCPUs (AMD EPYC), summing to 93 min.", "VASP, r²SCAN single point, 13 runs (spin-polarised): from 5.7 min (40 atoms, 12 k-points, light settings) to 30 min (80 atoms, 4 k-points, light settings) on 16 vCPUs, summing to 4.0 h.", "The learned potential PET-OMat, finite-difference Hessian to precondition DFT's relaxation (40 atoms): 16 s on 4 vCPUs (Intel Xeon).", "VASP, r²SCAN relaxation (40 atoms, 8 k-points, spin-polarised, 5 steps): 37 min on 16 vCPUs (Intel Xeon).", "VASP, r²SCAN single point with band energies (40 atoms, 36 k-points, bands at 99 k-points, spin-polarised): 51 min on 32 vCPUs (Intel Xeon).", "Together these used 107 vCPU-hours."]}}